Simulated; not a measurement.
{"material": "ScRh₃ on AlGaN₂(0001)", "family": "contacts to nitride semiconductors", "design": {"semiconductor": "AlGaN2", "face": "(0001)", "contact": "ScRh3"}, "name": "ScRh₃ on AlGaN₂(0001)", "semiconductor": "AlGaN2", "semiconductor_face": "(0001)", "contact": "ScRh3", "contact_structure": "relaxed from COD 2310176", "contact_space_group": "Pm-3m", "spin": "none, so any magnetic order is left out", "terminating_element": null, "segregated_element": null, "method": "Periodic cells of alternating semiconductor and contact, each with two interfaces and its own orientation of the contact, which takes the strain. The learned potential PET-MAD chose each cell's endings and arrangement. Our DFT code then relaxed all but the semiconductor's middle in r²SCAN (PAW, 480 eV). A barrier joins r²SCAN's Fermi level to the bulk's HSE06 band edges through the electrostatic potential in that middle, with spin–orbit coupling in the valence edge. It is the named face's, and the interface energy is the mean of that face's and the opposite one's. The interface energy is against the bulk semiconductor and the strained contact, whose strain energy is the learned potential's, at the chemical potentials given, which are in the middle of any range that is left free, and against the pure element for any added atoms. That with no reservoir has each cell at the potentials that favour it least, of those that the two crystals allow with the difference between the two mixed elements held as given. A relaxation has settled once its forces are under 0.12 eV/Å and the next step promises under 0.03 eV, or once they are under 0.35 eV/Å and two steps have gained under 0.03 eV.", "check_against_measurements": {"summary": "This method failed its comparison with measurements on such contacts. Against published electron barriers of 13 contacts on GaN and AlN, it was 1.16 eV off (root mean square), though studies of n-type and p-type layers differ by more than that among themselves. Within one study, the difference between two contacts was 1.00 eV off, which is worse than the 0.42 eV of predicting none. AlGaN₂, BN, most compounds and interface energies are unchecked. That comparison came before the search was made to favour stoichiometric faces, and a rerun of most of its cases was still worse than predicting none. The calculated gaps of GaN and AlN are 3.15 and 5.61 eV, against a measured 3.43 (Liu et al., MRS Proceedings) and 6.02 (Physical Review B 82, 075208, 2010). So these values are this method's, and aren't known to be a real contact's.", "properties": {}}, "notes": ["across this face the ordered alloy is a stack of pure planes, and each face is tried with only three of its four endings, so which parent compound's layer the contact meets, and a surplus of up to a plane, needn't be a preference", "on this polar face the barrier is rough, as the potential's slope in the semiconductor's middle is followed in a straight line to the face", "every interface is clean and at 0 K; the search lets the outer 3 to 4 Å of each crystal mix, which for a reactive metal can take up most or all of the contact, as that may be only 11 Å thick", "the search is short and can miss the lowest arrangement, and the barriers have no image lowering or band bending", "the k-mesh is shifted to leave out the zone's centre, so states at a band's very edge aren't sampled; a negative barrier means that the Fermi level lies in the band, and its size is rough", "VASP supplied the band edges' small steps from the k-mesh to the true extrema, and the spin–orbit shift", "the two mixed elements' chemical potentials differ as the energies of formation of AlN and GaN do, or as nearly as the contact allows", "in choosing the cells, any more or less N than a stoichiometric face has was priced at whichever end of the semiconductor's range of chemical potentials favours it least", "AlGaN₂ is an ordered crystal, which stands for the alloy with equal parts", "the search could add or remove outer atoms, so the element that meets the contact needn't be the one that usually ends this face"], "electron_barrier_eV": 2.55, "hole_barrier_eV": 1.64, "hse06_band_gap_eV": 4.18, "interface_energy_J_per_m2": 0.92, "interface_energy_with_no_reservoir_J_per_m2": 2.23, "values_are": "means over the cells", "cells_without_a_result": 0, "barrier_standard_error_eV": 0.19, "barrier_standard_error_is": "from the 0.27 eV by which such a contact's cells usually scatter", "chemical_potentials_against_the_elements_eV": {"Al": -2.6, "Ga": -0.65, "N": -0.65, "Sc": -1.31, "Rh": -0.44}, "cells": [{"contact_face": "(111)", "contact_strains_percent": [-1.1, -1.1], "area_angstrom2": 25.7, "formula": "Al12Ga14N27Rh14Sc8", "electron_barrier_eV": 2.58, "hole_barrier_eV": 1.6, "interface_energy_J_per_m2": 0.96, "rough_electron_barrier_at_the_opposite_face_eV": 0.45, "k_mesh": [6, 6, 1], "largest_force_eV_per_angstrom": 0.029, "relaxation_settled": true, "thickest_mixed_layer_angstrom": 0.0, "contact_atoms": 22, "contact_atoms_over_3.6_angstrom_from_the_semiconductors": 16, "structure_from_the_learned_potential": {"lattice_angstrom": [[0.0, 5.448, 0.0], [-4.718, -2.724, 0.0], [-1.35, -2.463, 36.313]], "species": ["Sc", "Rh", "Rh", "Rh", "Rh", "Sc", "Sc", "N", "N", "N", "Ga", "Ga", "Ga", "N", "N", "N", "Al", "Al", "Al", "N", "N", "N", "Ga", "Ga", "Ga", "N", "N", "N", "Al", "Al", "Al", "N", "N", "N", "Ga", "Ga", "Ga", "N", "N", "N", "Al", "Al", "Al", "N", "N", "N", "Ga", "Ga", "Ga", "Al", "N", "N", "N", "Al", "Al", "N", "Ga", "N", "Ga", "Sc", "N", "Sc", "Rh", "Sc", "Rh", "Rh", "Rh", "Rh", "Sc", "Rh", "Rh", "Rh", "Sc", "Rh", "Rh"], "cartesian_positions_angstrom": [[-0.448, 5.146, -14.803], [-2.741, 3.807, -14.725], [-0.426, 2.372, -14.466], [-2.838, 1.079, -14.448], [-3.966, -2.282, -12.599], [-1.726, 0.988, -12.18], [-0.001, 3.45, -12.164], [-1.535, 2.682, -10.629], [-3.163, 0.054, -10.621], [-0.06, 5.41, -10.559], [-1.645, -0.95, -9.861], [-4.689, -0.948, -9.826], [-3.16, 1.86, -9.825], [-1.582, 4.534, -7.93], [-4.71, -0.91, -7.904], [-3.142, 1.824, -7.904], [-0.005, 5.445, -7.306], [-3.142, 0.002, -7.302], [-1.569, 2.725, -7.301], [-3.145, 0.001, -5.438], [-0.004, -0.001, -5.441], [-1.573, 2.726, -5.438], [-4.718, -0.908, -4.746], [-1.574, 4.541, -4.743], [-3.147, 1.818, -4.746], [-4.718, -0.908, -2.798], [-1.573, 4.54, -2.798], [-3.145, 1.816, -2.798], [-3.145, 0.0, -2.226], [0.0, 0.0, -2.226], [-1.573, 2.724, -2.226], [-3.145, 0.0, -0.334], [0.0, 0.0, -0.334], [-1.573, 2.724, -0.334], [-4.718, -0.908, 0.334], [-1.573, 4.54, 0.334], [-3.145, 1.816, 0.334], [-4.718, -0.908, 2.3], [-1.573, 4.54, 2.3], [-3.145, 1.816, 2.3], [-3.145, 0.0, 2.872], [0.0, 0.0, 2.872], [-1.573, 2.724, 2.872], [-3.146, 0.004, 4.787], [0.002, -0.001, 4.756], [-1.576, 2.724, 4.766], [-4.729, -0.92, 5.422], [-1.556, 4.539, 5.423], [-3.152, 1.833, 5.436], [-4.732, 2.728, 8.052], [-0.019, 1.789, 7.381], [-3.156, 1.844, 7.42], [-1.544, 4.538, 7.384], [-3.149, -0.012, 7.85], [-1.556, 2.732, 7.973], [-3.149, -0.051, 9.674], [-1.731, -0.928, 10.585], [-1.494, 2.755, 9.875], [-4.63, -0.805, 10.611], [-3.049, 1.694, 10.652], [-0.062, 0.013, 10.08], [-0.261, 0.052, 12.819], [-3.215, -0.227, 12.722], [-1.744, 2.727, 14.623], [-4.102, -1.38, 14.913], [-4.081, 1.319, 14.836], [-1.739, -0.015, 14.914], [-0.951, 1.367, 17.109], [-3.314, -0.013, 17.155], [-3.295, 2.697, 17.098], [-0.957, 4.056, 17.107], [-2.56, -1.372, 19.373], [-0.183, 0.008, 19.398], [-0.166, 2.738, 19.371], [-2.524, 1.323, 19.356]]}, "structure_relaxed_in_r2scan": {"lattice_angstrom": [[0.0, 5.448, 0.0], [-4.718, -2.724, 0.0], [-1.299, -2.371, 36.347]], "species": ["Sc", "Rh", "Rh", "Rh", "Rh", "Sc", "Sc", "N", "N", "N", "Ga", "Ga", "Ga", "N", "N", "N", "Al", "Al", "Al", "N", "N", "N", "Ga", "Ga", "Ga", "N", "N", "N", "Al", "Al", "Al", "N", "N", "N", "Ga", "Ga", "Ga", "N", "N", "N", "Al", "Al", "Al", "N", "N", "N", "Ga", "Ga", "Ga", "Al", "N", "N", "N", "Al", "Al", "N", "Ga", "N", "Ga", "Sc", "N", "Sc", "Rh", "Sc", "Rh", "Rh", "Rh", "Rh", "Sc", "Rh", "Rh", "Rh", "Sc", "Rh", "Rh"], "cartesian_positions_angstrom": [[-0.484, 5.086, -14.873], [-2.794, 3.744, -14.708], [-0.5, 2.33, -14.49], [-2.884, 0.97, -14.495], [-4.062, -2.314, -12.603], [-1.783, 1.027, -12.269], [0.001, 3.407, -12.228], [-1.537, 2.69, -10.605], [-3.156, 0.056, -10.6], [-0.039, 5.419, -10.505], [-1.628, -0.937, -9.878], [-4.692, -0.938, -9.843], [-3.151, 1.854, -9.834], [-1.582, 4.536, -7.915], [-4.71, -0.902, -7.892], [-3.136, 1.823, -7.886], [-0.003, 5.448, -7.321], [-3.14, 0.004, -7.309], [-1.567, 2.729, -7.308], [-3.142, 0.002, -5.426], [-0.002, 0.0, -5.434], [-1.569, 2.727, -5.425], [-4.716, -0.908, -4.753], [-1.571, 4.542, -4.75], [-3.145, 1.819, -4.753], [-4.718, -0.908, -2.798], [-1.573, 4.54, -2.798], [-3.145, 1.816, -2.798], [-3.145, 0.0, -2.226], [0.0, 0.0, -2.226], [-1.573, 2.724, -2.226], [-3.145, 0.0, -0.334], [0.0, 0.0, -0.334], [-1.573, 2.724, -0.334], [-4.718, -0.908, 0.334], [-1.573, 4.54, 0.334], [-3.145, 1.816, 0.334], [-4.718, -0.908, 2.3], [-1.573, 4.54, 2.3], [-3.145, 1.816, 2.3], [-3.145, 0.0, 2.872], [0.0, 0.0, 2.872], [-1.573, 2.724, 2.872], [-3.148, 0.002, 4.775], [0.002, -0.003, 4.742], [-1.576, 2.722, 4.755], [-4.731, -0.926, 5.428], [-1.556, 4.538, 5.428], [-3.153, 1.834, 5.443], [-4.734, 2.724, 8.076], [-0.019, 1.784, 7.374], [-3.159, 1.843, 7.406], [-1.544, 4.536, 7.373], [-3.149, -0.015, 7.856], [-1.556, 2.729, 7.981], [-3.148, -0.056, 9.66], [-1.742, -0.947, 10.617], [-1.495, 2.746, 9.859], [-4.621, -0.806, 10.644], [-3.025, 1.674, 10.665], [-0.05, -0.004, 10.081], [-0.252, 0.033, 12.823], [-3.221, -0.214, 12.772], [-1.732, 2.727, 14.637], [-4.085, -1.385, 14.928], [-4.062, 1.308, 14.86], [-1.733, -0.011, 14.922], [-0.951, 1.386, 17.119], [-3.296, -0.011, 17.175], [-3.279, 2.702, 17.106], [-0.943, 4.064, 17.115], [-2.539, -1.367, 19.367], [-0.173, 0.003, 19.397], [-0.135, 2.73, 19.385], [-2.518, 1.326, 19.381]]}}, {"contact_face": "(100)", "contact_strains_percent": [-1.1, -4.9], "area_angstrom2": 42.8, "formula": "Al20Ga26N46Rh26Sc13", "electron_barrier_eV": 2.52, "hole_barrier_eV": 1.67, "interface_energy_J_per_m2": 0.88, "rough_electron_barrier_at_the_opposite_face_eV": 0.12, "k_mesh": [6, 4, 1], "largest_force_eV_per_angstrom": 0.03, "relaxation_settled": true, "thickest_mixed_layer_angstrom": 0.6, "contact_atoms": 39, "contact_atoms_over_3.6_angstrom_from_the_semiconductors": 25, "structure_from_the_learned_potential": {"lattice_angstrom": [[0.0, 5.448, 0.0], [-7.864, -2.724, 0.0], [-3.273, -0.335, 37.41]], "species": ["Rh", "Rh", "Rh", "Rh", "Rh", "Rh", "Sc", "Sc", "Sc", "Sc", "N", "N", "N", "N", "N", "Ga", "Ga", "Ga", "Ga", "Ga", "N", "N", "N", "N", "N", "Al", "Al", "Al", "Al", "Al", "N", "N", "N", "N", "N", "Ga", "Ga", "Ga", "Ga", "Ga", "N", "N", "N", "N", "N", "Al", "Al", "Al", "Al", "Al", "N", "N", "N", "N", "N", "Ga", "Ga", "Ga", "Ga", "Ga", "N", "N", "N", "N", "N", "Al", "Al", "Al", "Al", "Al", "N", "N", "N", "N", "N", "Ga", "Ga", "Ga", "Ga", "Ga", "N", "N", "N", "N", "N", "Al", "Al", "Al", "Al", "Al", "N", "N", "N", "N", "N", "Ga", "Ga", "Ga", "Ga", "Ga", "N", "Rh", "Sc", "Rh", "Sc", "Sc", "Ga", "Rh", "Rh", "Rh", "Rh", "Rh", "Rh", "Sc", "Sc", "Sc", "Rh", "Rh", "Rh", "Rh", "Rh", "Rh", "Rh", "Rh", "Rh", "Sc", "Sc", "Sc", "Rh", "Rh", "Rh"], "cartesian_positions_angstrom": [[-5.433, 2.21, -14.27], [-5.364, -0.491, -14.254], [-0.141, 4.997, -14.179], [-0.103, 2.165, -14.137], [-2.819, 2.134, -14.026], [-2.761, -0.753, -14.019], [-6.252, -1.858, -12.272], [-4.547, 0.895, -12.248], [-1.593, 0.862, -12.201], [-0.124, 3.57, -12.134], [-6.283, -0.019, -10.674], [-4.781, 2.697, -10.623], [-0.009, 5.426, -10.623], [-3.14, 0.084, -10.606], [-1.511, 2.7, -10.579], [-4.674, -0.929, -9.886], [-3.149, 1.899, -9.849], [-1.631, 4.526, -9.843], [-6.294, 1.787, -9.809], [-7.836, -0.94, -9.789], [-4.715, -0.907, -7.947], [-1.578, 4.542, -7.921], [-3.147, 1.835, -7.919], [-6.299, 1.802, -7.9], [-7.85, -0.92, -7.887], [-3.15, 0.011, -7.317], [-4.719, 2.729, -7.306], [-1.574, 2.726, -7.299], [-6.279, -0.01, -7.292], [-0.005, 5.436, -7.29], [-6.287, -0.002, -5.435], [-3.148, 0.003, -5.452], [-4.721, 2.728, -5.445], [-0.004, -0.003, -5.433], [-1.573, 2.726, -5.44], [-7.864, -0.908, -4.742], [-4.715, -0.907, -4.741], [-6.29, 1.817, -4.742], [-1.578, 4.542, -4.743], [-3.148, 1.817, -4.746], [-7.864, -0.908, -2.798], [-4.718, -0.908, -2.798], [-6.291, 1.816, -2.798], [-1.573, 4.54, -2.798], [-3.145, 1.816, -2.798], [-6.291, 0.0, -2.226], [-3.145, 0.0, -2.226], [-4.718, 2.724, -2.226], [0.0, 0.0, -2.226], [-1.573, 2.724, -2.226], [-6.291, 0.0, -0.334], [-3.145, 0.0, -0.334], [-4.718, 2.724, -0.334], [0.0, 0.0, -0.334], [-1.573, 2.724, -0.334], [-7.864, -0.908, 0.334], [-4.718, -0.908, 0.334], [-6.291, 1.816, 0.334], [-1.573, 4.54, 0.334], [-3.145, 1.816, 0.334], [-7.864, -0.908, 2.3], [-4.718, -0.908, 2.3], [-6.291, 1.816, 2.3], [-1.573, 4.54, 2.3], [-3.145, 1.816, 2.3], [-6.291, 0.0, 2.872], [-3.145, 0.0, 2.872], [-4.718, 2.724, 2.872], [0.0, 0.0, 2.872], [-1.573, 2.724, 2.872], [-6.287, 0.003, 4.774], [-3.15, 0.002, 4.765], [-4.723, 2.732, 4.767], [0.005, -0.004, 4.764], [-1.576, 2.721, 4.773], [-7.859, -0.914, 5.42], [-4.715, -0.906, 5.441], [-6.285, 1.82, 5.436], [-1.574, 4.547, 5.415], [-3.16, 1.816, 5.425], [-1.574, 4.548, 7.374], [-3.171, 1.82, 7.391], [-7.859, -0.928, 7.387], [-6.274, 1.82, 7.41], [-4.708, -0.898, 7.418], [-1.584, 2.722, 7.89], [-7.86, 2.695, 7.963], [-6.295, -0.0, 7.957], [-3.13, 0.014, 7.983], [-4.718, 2.749, 8.008], [-1.596, 2.695, 9.743], [0.011, 5.362, 9.881], [-6.344, -0.01, 9.856], [-3.093, 0.04, 9.907], [-4.721, 2.812, 9.961], [-0.074, 1.747, 10.411], [-1.571, 4.416, 10.566], [-6.244, 1.784, 10.597], [-3.136, 1.886, 10.578], [-4.722, -0.75, 10.635], [-0.6, 1.668, 12.274], [-4.806, 0.389, 12.972], [-4.636, 3.077, 13.056], [-2.065, 3.16, 13.041], [-2.222, 0.441, 13.059], [-7.334, 0.516, 13.153], [-7.384, -2.178, 13.524], [-3.447, -0.956, 15.025], [-0.851, 4.593, 15.118], [-6.034, -0.844, 15.126], [-3.435, 1.769, 15.098], [-6.029, 1.848, 15.146], [-0.854, 1.908, 15.248], [-4.751, 3.207, 17.146], [-2.15, 0.479, 17.179], [-7.378, 0.517, 17.177], [-4.752, 0.483, 17.145], [-2.159, 3.224, 17.172], [-7.374, -2.215, 17.135], [-3.466, -0.871, 19.184], [-0.823, 1.866, 19.172], [-6.069, 1.851, 19.174], [-6.066, -0.879, 19.169], [-3.466, 1.857, 19.188], [-0.827, 4.581, 19.176], [-4.77, 3.21, 21.181], [-2.152, 0.521, 21.099], [-7.34, 0.476, 21.172], [-4.794, 0.488, 21.291], [-2.15, 3.232, 21.207], [-7.373, -2.246, 21.21]]}, "structure_relaxed_in_r2scan": {"lattice_angstrom": [[0.0, 5.448, 0.0], [-7.864, -2.724, 0.0], [-3.234, -0.346, 37.407]], "species": ["Rh", "Rh", "Rh", "Rh", "Rh", "Rh", "Sc", "Sc", "Sc", "Sc", "N", "N", "N", "N", "N", "Ga", "Ga", "Ga", "Ga", "Ga", "N", "N", "N", "N", "N", "Al", "Al", "Al", "Al", "Al", "N", "N", "N", "N", "N", "Ga", "Ga", "Ga", "Ga", "Ga", "N", "N", "N", "N", "N", "Al", "Al", "Al", "Al", "Al", "N", "N", "N", "N", "N", "Ga", "Ga", "Ga", "Ga", "Ga", "N", "N", "N", "N", "N", "Al", "Al", "Al", "Al", "Al", "N", "N", "N", "N", "N", "Ga", "Ga", "Ga", "Ga", "Ga", "N", "N", "N", "N", "N", "Al", "Al", "Al", "Al", "Al", "N", "N", "N", "N", "N", "Ga", "Ga", "Ga", "Ga", "Ga", "N", "Rh", "Sc", "Rh", "Sc", "Sc", "Ga", "Rh", "Rh", "Rh", "Rh", "Rh", "Rh", "Sc", "Sc", "Sc", "Rh", "Rh", "Rh", "Rh", "Rh", "Rh", "Rh", "Rh", "Rh", "Sc", "Sc", "Sc", "Rh", "Rh", "Rh"], "cartesian_positions_angstrom": [[-5.4, 2.224, -14.281], [-5.365, -0.498, -14.269], [-0.111, 4.972, -14.19], [-0.083, 2.122, -14.142], [-2.789, 2.254, -14.036], [-2.783, -0.662, -14.057], [-6.26, -1.874, -12.31], [-4.537, 0.89, -12.317], [-1.617, 0.834, -12.322], [-0.157, 3.555, -12.186], [-6.286, -0.023, -10.646], [-4.783, 2.698, -10.59], [-0.007, 5.422, -10.602], [-3.141, 0.088, -10.576], [-1.509, 2.709, -10.537], [-4.677, -0.925, -9.902], [-3.147, 1.897, -9.866], [-1.623, 4.539, -9.856], [-6.297, 1.78, -9.826], [-7.841, -0.945, -9.81], [-4.716, -0.907, -7.93], [-1.578, 4.546, -7.904], [-3.147, 1.836, -7.902], [-6.299, 1.801, -7.886], [-7.85, -0.921, -7.877], [-3.151, 0.013, -7.328], [-4.719, 2.73, -7.319], [-1.573, 2.728, -7.315], [-6.279, -0.011, -7.304], [-0.005, 5.436, -7.3], [-6.286, -0.003, -5.424], [-3.147, 0.002, -5.439], [-4.721, 2.727, -5.433], [-0.002, -0.004, -5.422], [-1.57, 2.724, -5.43], [-7.863, -0.909, -4.75], [-4.714, -0.908, -4.749], [-6.289, 1.815, -4.75], [-1.578, 4.54, -4.751], [-3.146, 1.817, -4.755], [-7.864, -0.908, -2.798], [-4.718, -0.908, -2.798], [-6.291, 1.816, -2.798], [-1.573, 4.54, -2.798], [-3.145, 1.816, -2.798], [-6.291, 0.0, -2.226], [-3.145, 0.0, -2.226], [-4.718, 2.724, -2.226], [0.0, 0.0, -2.226], [-1.573, 2.724, -2.226], [-6.291, 0.0, -0.334], [-3.145, 0.0, -0.334], [-4.718, 2.724, -0.334], [0.0, 0.0, -0.334], [-1.573, 2.724, -0.334], [-7.864, -0.908, 0.334], [-4.718, -0.908, 0.334], [-6.291, 1.816, 0.334], [-1.573, 4.54, 0.334], [-3.145, 1.816, 0.334], [-7.864, -0.908, 2.3], [-4.718, -0.908, 2.3], [-6.291, 1.816, 2.3], [-1.573, 4.54, 2.3], [-3.145, 1.816, 2.3], [-6.291, 0.0, 2.872], [-3.145, 0.0, 2.872], [-4.718, 2.724, 2.872], [0.0, 0.0, 2.872], [-1.573, 2.724, 2.872], [-6.293, 0.001, 4.761], [-3.155, 0.001, 4.753], [-4.727, 2.73, 4.754], [-0.002, -0.005, 4.752], [-1.582, 2.72, 4.759], [-7.868, -0.916, 5.427], [-4.721, -0.908, 5.445], [-6.292, 1.819, 5.439], [-1.581, 4.544, 5.422], [-3.165, 1.815, 5.431], [-1.587, 4.543, 7.364], [-3.183, 1.818, 7.379], [-7.874, -0.927, 7.376], [-6.289, 1.82, 7.393], [-4.722, -0.9, 7.404], [-1.601, 2.72, 7.914], [-7.875, 2.692, 7.976], [-6.308, 0.001, 7.964], [-3.143, 0.012, 7.992], [-4.731, 2.745, 8.015], [-1.618, 2.686, 9.757], [-0.009, 5.358, 9.868], [-6.353, -0.007, 9.842], [-3.111, 0.03, 9.888], [-4.737, 2.798, 9.937], [-0.079, 1.745, 10.407], [-1.592, 4.41, 10.606], [-6.266, 1.796, 10.607], [-3.158, 1.864, 10.61], [-4.74, -0.764, 10.634], [-0.524, 1.669, 12.283], [-4.736, 0.414, 12.931], [-4.557, 3.117, 13.086], [-2.007, 3.181, 13.027], [-2.153, 0.456, 13.08], [-7.262, 0.498, 13.166], [-7.317, -2.203, 13.49], [-3.375, -0.912, 15.038], [-0.779, 4.584, 15.114], [-5.97, -0.858, 15.104], [-3.382, 1.799, 15.114], [-5.962, 1.85, 15.126], [-0.793, 1.9, 15.224], [-4.69, 3.217, 17.111], [-2.086, 0.484, 17.141], [-7.317, 0.507, 17.151], [-4.7, 0.489, 17.155], [-2.095, 3.227, 17.18], [-7.303, -2.218, 17.107], [-3.425, -0.863, 19.158], [-0.777, 1.85, 19.144], [-6.015, 1.85, 19.158], [-6.016, -0.88, 19.16], [-3.419, 1.854, 19.168], [-0.778, 4.584, 19.152], [-4.699, 3.201, 21.167], [-2.108, 0.502, 21.069], [-7.309, 0.499, 21.135], [-4.769, 0.477, 21.336], [-2.103, 3.222, 21.197], [-7.329, -2.227, 21.176]]}}], "notes_on_the_results": {"notes": ["the search could add or remove atoms at the chemical potentials given, as if from a reservoir, and the interface energy includes what that gained; had the two crystals been their only source, with pure elements left over or the alloy's proportions shifted, the same cells would give 2.23 J/m², or less if those elements reacted in turn"]}, "run_times": ["structure search with the learned potential PET-MAD, 2 runs (75 to 131 atoms): 296 to 460 s each on 16 vCPUs (Intel Xeon).", "r²SCAN relaxation in our DFT code, 2 runs (75 to 131 atoms): 128 to 180 s each on 16 vCPUs (AMD EPYC).", "r²SCAN single point in our DFT code (75 atoms): 221 s on 16 vCPUs (AMD EPYC).", "r²SCAN single point in our DFT code (131 atoms): 152 s on 16 vCPUs (AMD EPYC)."]}